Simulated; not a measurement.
{"formula": "YAu2Al4", "space_group": "Pnma", "property": "Mössbauer parameters", "of": {"nucleus": "197Au"}, "method": {"name": "r²SCAN", "program": "dft", "known_error": "Those of linear gold(I) were 11 to 38% too small, and those of square-planar gold(III) up to 1.9 mm/s off, most of all where the measured one is near zero."}, "notes": ["Spin–orbit coupling is left out, which can move the gradients at and beside Au. In our tests it moved some heavy elements' by next to nothing, and Bi's in Bi₂Se₃ by over half.", "The line was fitted to shifts from −1.47 to +2.45 mm/s, so one outside that range may be further off."], "caution": "Some of these results are doubtful; see the notes after them.", "values": {"sites": {"Au1": {"isomer_shift_mm_per_s": null, "quadrupole_splitting_mm_per_s": 0.88, "Vzz_1e21_V_per_m2": 8.24, "asymmetry": 0.12, "Vzz_axis": "at 64° to its shortest bond (to Al)"}, "Au2": {"isomer_shift_mm_per_s": null, "quadrupole_splitting_mm_per_s": 0.67, "Vzz_1e21_V_per_m2": 6.3, "asymmetry": 0.11, "Vzz_axis": "at 62° to its shortest bond (to Al)"}}}, "structure": {"cell": {"a": 17.16, "b": 4.304, "c": 6.889}, "sites": [["Y", "4c", 0.1408, 0.25, 0.0152], ["Au", "4c", 0.2161, 0.25, 0.5385], ["Au", "4c", 0.4642, 0.25, 0.7488], ["Al", "4c", 0.0659, 0.25, 0.4731], ["Al", "4c", 0.3088, 0.25, 0.2357], ["Al", "4c", 0.3163, 0.25, 0.8322], ["Al", "4c", 0.4652, 0.25, 0.3602]], "relaxed_in": "r²SCAN", "starting_structure": "a calculated one from the Alexandria database"}, "ground_state": {"method": "r²SCAN", "program": "dft", "energy_above_hull_meV_per_atom": 14, "magnetic_order": "none"}, "notes_on_the_results": {"notes": ["The parameters are for atoms at rest. Velocities are for the γ ray of 77.3 keV. The splitting has the sign of eQVzz, for the ground level's tabulated quadrupole moment Q of +547 mb (Stone, IAEA, INDC(NDS)-0833, 2021). A site's number counts its element's sites in the structure's order.", "At Au1 the isomer shift comes out as +4.64 mm/s.", "At Au1, a coarser mesh of k-points changes the quadrupole splitting by 0.05 mm/s.", "At Au2 the isomer shift comes out as +4.73 mm/s.", "At Au2, a coarser mesh of k-points changes the quadrupole splitting by 0.09 mm/s.", "By Löwdin's projections in the DFT code, Au1's d orbitals hold 9.49 electrons, and dxy + dx²−y² − (dxz + dyz)/2 − dz² is −0.01, with z along the axis of Vzz; Au2's d orbitals hold 9.49 electrons, and dxy + dx²−y² − (dxz + dyz)/2 − dz² is −0.01, with z along the axis of Vzz. These counts move charge from anions to cations, so they compare only between sites with like neighbours, and to about 0.03 electron. A positive imbalance makes Vzz more positive, but uneven p orbitals, which aren't counted, often outweigh it.", "The isomer shift is against a source in Pt, from the density at the nucleus by a straight line that is fitted to the measured shifts of 12 sites. It misses those by nearly a fifth of their range, so the shift isn't given as a value."]}, "run_times": {"this_property": ["r²SCAN single point with electric field gradients (28 atoms, 192 k-points): 48 s on 4 vCPUs (Intel Xeon).", "r²SCAN single point with electric field gradients on a coarser k-mesh as a check (28 atoms, 100 k-points): 67 s on 4 vCPUs (Intel Xeon).", "r²SCAN single point (28 atoms, 160 k-points): 44 s on 16 vCPUs (Intel Xeon).", "Together these used 19 vCPU-minutes."]}}